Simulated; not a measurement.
{"formula": "GdScO3", "space_group": "Pnma", "property": "vacancy", "of": {"defect": "Gd vacancy", "charge": 0}, "method": {"name": "r²SCAN supercell, relaxed in a fixed cell", "program": "dft", "known_error": "In 25 pure metals the vacancy's energy was 0.3 eV from the measured one on average and up to 1.1 eV off, and five vacancies other than O's in compounds with a gap were 0.2 to 1.1 eV too low; no alloy or metallic compound was checked, and of magnetic compounds only two oxides, whose O vacancies were 0.3 and 0.9 eV too high."}, "notes": ["It is in an antiferromagnetic supercell of 80 atoms that repeats every 11.0 Å.", "In the compound the chemical potential of Gd is at most its element's, and wherever it is lower, the vacancy costs less by as much.", "Only the neutral defect was calculated, though in a crystal with a gap a charged one may cost less.", "The remaining notes are on the crystal's structure and ground state.", "The gap in r²SCAN is typically 20 to 30% too narrow, by our tests.", "r²SCAN can choose the wrong magnetic order, or give one to a crystal that really has none."], "caution": "Some of these results are doubtful; see the notes after them.", "values": {"formation_energy_with_its_atom_put_in_its_element_eV": 12.68, "the_same_with_no_atom_moved_eV": 15.04, "element_as": "ferromagnetic hcp Gd (space group P6_3/mmc)", "change_of_net_moment_muB": 6.0}, "structure": {"cell": {"a": 5.75, "b": 7.944, "c": 5.479}, "sites": [["Gd", "4c", 0.0609, 0.25, 0.4819], ["Sc", "4a", 0, 0, 0], ["O", "4c", 0.4498, 0.25, 0.6221], ["O", "8d", 0.1953, 0.5638, 0.6929]], "relaxed_in": "r²SCAN", "starting_structure": "a measured one from the Crystallography Open Database"}, "ground_state": {"method": "r²SCAN", "program": "dft", "energy_above_hull_meV_per_atom": 0, "magnetic_order": "antiferromagnetic"}, "notes_on_the_results": {"notes": ["Relaxing moves the nearest atoms: 6 O by between 0.40 Å inwards and 0.47 Å outwards. The distances that shorten by 0.4 Å or more, to under 3.6 Å, are 1 O–O from 2.96 to 1.34 Å, 1 Gd–O from 3.37 to 2.71 Å, 4 O–Sc from 4.02 to 3.38 Å and 2 O–O from 4.17 to 3.57 Å.", "The crystal's gap in r²SCAN is 4.62 eV, and the vacancy leaves 1.0 empty states in it, about 0.6 eV above the valence band. Further empty levels lie down to about 0.3 eV under the conduction band.", "Many real oxides, nitrides and halides trap a hole on one or two anions beside a cation's vacancy, and a functional without exact exchange tends to spread it. So such a vacancy's empty levels may lie much deeper in the gap, and nothing here shows that it is a shallow acceptor.", "One Gd lies 7.9 Å away, about as far as the supercell reaches, yet its bond to one O, which is 6.0 Å from the defect, goes from 2.58 to 2.70 Å. So the distortion may be that of the defect and its copies together, and a lone one's may differ. A learned potential (PET-OMat) gave DFT its first guess. It also pushed the atoms around this vacancy to look for other minima, and the lowest that it reached in that way led DFT to the form that counts. Such a search can miss a still lower one. Four further starting structures for DFT had a new bond between two of the vacancy's anions. Those gave no clearly lower form. Also relaxed: the same site from a starting structure with bonded anions, 0.13 eV higher (its largest move is O's 0.75 Å and its shortest new contact is O–O at 1.50 Å); the same site from its first guess, 0.57 eV higher (its largest move is O's 0.33 Å); the same site from a starting structure with bonded anions, 0.88 eV higher (its largest move is O's 1.70 Å and its shortest new contact is O–O at 1.36 Å); the same site from a starting structure with bonded anions, 1.47 eV higher; the same site from a starting structure with bonded anions, 1.52 eV higher.", "The remaining notes are on the crystal's structure and ground state.", "Learned potentials relaxed some other structures of this formula and put them higher, and DFT didn't calculate them, so one may still be lower."]}, "run_times": {"this_property": ["The learned potential PET-OMat, relaxations of a supercell with a vacancy (79 atoms, 1 defect position): 78 s on 16 vCPUs (AMD EPYC).", "r²SCAN relaxation in a fixed cell, 8 runs (8 k-points, spin-polarised): from 67 s (80 atoms, 5 steps) to 4.3 min (79 atoms, 16 steps) on 16 vCPUs (AMD EPYC), summing to 22 min.", "r²SCAN single point, 2 runs (20 atoms, spin-polarised): 26 s (32 k-points) and 39 s (64 k-points) on 4 vCPUs (AMD EPYC).", "r²SCAN single point, 3 runs (79 atoms, spin-polarised): from 78 s (8 k-points) to 87 s (16 k-points) on 16 vCPUs (AMD EPYC), summing to 4.1 min.", "Together these used 7.4 vCPU-hours.", "Its runs, timed or not, include those on the perfect crystal, but not any shared ones behind its element's energy."]}}